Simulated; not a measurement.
{"formula": "Li3OsO4", "space_group": "P2/c", "property": "Mössbauer parameters", "of": {"nucleus": "189Os"}, "method": {"name": "r²SCAN", "program": "dft", "known_error": "These runs use the DFT code's usual PAW data, as the ground state did."}, "notes": ["The parameters are for atoms at rest. Velocities are for the γ ray of 36.2 keV. The coupling is eQVzz, for the ground level's tabulated quadrupole moment Q of +860 mb (Stone, IAEA, INDC(NDS)-0833, 2021).", "The hyperfine field rests on the calculated magnetic order, leaves out its orbital and dipolar parts, which can be as large, and isn't given as a value. It has hardly been tested at this nucleus, and may be several times off.", "The isomer shift is against a source of ¹⁸⁹Ir, from the density at the nucleus by a straight line that is fitted to the measured shifts of 5 sites. So few sites, none of them in an alloy, make the known error itself unsure, and three of them are complex ions, which we calculated in salts of our own choice. We haven't compared this nucleus's calculated couplings with measured ones.", "Spin–orbit coupling is left out, which can move the gradients at and beside Os. In our tests it moved some heavy elements' by next to nothing, and Bi's in Bi₂Se₃ by over half.", "The gradients are those of the magnetic state, whose order, uneven filling of the orbitals or slight distortion can give a site a gradient or an asymmetry that the structure's symmetry forbids.", "The gradient at Os depends on how its open d shell is filled, which spin–orbit coupling, left out here, can change. In our tests on four salts of Fe with nearly degenerate d orbitals, the splittings were mostly 1.6 to 3 times too large.", "The remaining notes are on the crystal's structure and ground state.", "With spin–orbit coupling a gap in r²SCAN is usually too narrow, so it needn't be nearer the real one than the gap without.", "The magnetic orders were compared without spin–orbit coupling, which is strong on Os, and can change which is lowest.", "r²SCAN can choose the wrong magnetic order, or give one to a crystal that really has none."], "caution": "The crystal's structure or ground state is in some doubt; see the notes after the results.", "structure": {"cell": {"a": 5.088, "b": 5.909, "c": 5.105, "beta": 109.88}, "sites": [["Li", "2e", 0, 0.0949, 0.25], ["Li", "2e", 0, 0.6392, 0.25], ["Li", "2f", 0.5, 0.8834, 0.25], ["Os", "2f", 0.5, 0.3575, 0.25], ["O", "4g", 0.2575, 0.1376, 0.0186], ["O", "4g", 0.2742, 0.39, 0.4963]], "relaxed_in": "r²SCAN", "starting_structure": "a calculated one from the Open Quantum Materials Database"}, "values": {"sites": {"Os": {"isomer_shift_mm_per_s": -0.13, "quadrupole_coupling_mm_per_s": 3.4, "Vzz_1e21_V_per_m2": 4.77, "asymmetry": 0.02, "Vzz_axis": "at 76° to its shortest bond (to O)", "contact_hyperfine_field_T": null}}}, "ground_state": {"method": "r²SCAN", "program": "dft", "energy_above_hull_meV_per_atom": 9, "magnetic_order": "antiferromagnetic"}, "notes_on_the_results": {"notes": ["At Os the calculation gives a contact hyperfine field of size 122.0 T.", "By Löwdin's projections in the DFT code, Os's d orbitals hold 5.80 electrons, and dxy + dx²−y² − (dxz + dyz)/2 − dz² is +0.02, with z along the axis of Vzz. These counts move charge from anions to cations, so they compare only between sites with like neighbours, and to about 0.03 electron. A positive imbalance makes Vzz more positive, but uneven p orbitals, which aren't counted, often outweigh it.", "The remaining notes are on the crystal's structure and ground state.", "The crystal lies 9 meV per atom above another structure of this formula, one from our own calculations in space group P-1.", "Without a U, the gap in r²SCAN of a compound with moments on an open d shell can be several times too narrow."]}, "run_times": {"this_property": ["r²SCAN single point with electric field gradients (32 atoms, 144 k-points, spin-polarised): 53 s on 4 vCPUs (Intel Xeon).", "r²SCAN single point (32 atoms, 144 k-points, spin-polarised): 19 s on 16 vCPUs (AMD EPYC).", "Together these used 8.6 vCPU-minutes."]}}